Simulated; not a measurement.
{"formula": "SbI3", "space_group": "R-3", "property": "phonon spectrum", "method": {"name": "harmonic phonons by finite displacements in r²SCAN+rVV10", "program": "The DFT code for the forces and phonopy 4.13 for the interpolation, with our own scripts for the force constants and sums", "known_error": "In our tests of r²SCAN on insulators without moments, the highest optical frequency at Γ, without any longitudinal shift, was typically 1.3% from the measured one (91 crystals) and the entropy at 298 K 1.2% (62), with nine in ten within about 6 and 4%, but one soft polar mode was 30% too low."}, "notes": ["The force constants are from frozen waves at 4 distinct wavevectors, on a superlattice that is at least 14 Å across.", "The LO–TO splitting is from Born charges and ε∞ found by perturbation theory with r²SCAN.", "The optical frequencies at Γ are without the shift of the longitudinal modes.", "The sums over the modes are given whether or not the crystal survives to each temperature, and leave out anharmonicity and thermal expansion.", "An instability between the calculated wavevectors could be missed, as could a weak one to a uniform strain.", "The Debye temperature is that of a Debye spectrum with the same mean frequency, and can lie far from the usual one, which rests on the sound waves.", "Wavevectors q are in the reciprocal axes of the conventional cell.", "The values leave out spin–orbit coupling.", "The remaining notes are on the crystal's structure and ground state.", "The gap of a halide in r²SCAN+rVV10 is typically 25 to 35% too narrow, by our tests.", "With spin–orbit coupling a gap in r²SCAN+rVV10 is usually too narrow, so it needn't be nearer the real one than the gap without."], "caution": "Some of these results are doubtful; see the notes after them.", "structure": {"cell": {"a": 7.424, "c": 20.703}, "sites": [["Sb", "6c", 0, 0, 0.1683], ["I", "18f", 0.0058, 0.3366, 0.919]], "relaxed_in": "r²SCAN+rVV10", "starting_structure": "a measured one from the Crystallography Open Database"}, "values": {"has_imaginary_modes": false, "highest_frequency_cm-1": 180, "optical_frequencies_at_gamma_cm-1": [38, 38, 41, 44, 55, 56, 56, 57, 66, 66, 83, 83, 96, 96, 106, 111, 111, 113, 137, 137, 166], "highest_longitudinal_frequency_at_gamma_cm-1": 180, "frequencies_at_zone_boundary_cm-1": {"q = (0, 0, 3/2)": [18, 18, 34, 39, 39, 39, 40, 48, 52, 52, 58, 65, 65, 86, 86, 95, 95, 108, 110, 110, 110, 135, 135, 180], "q = (1/2, 0, 1/2)": [23, 27, 30, 40, 42, 42, 47, 49, 51, 52, 53, 62, 65, 82, 94, 94, 101, 106, 110, 111, 127, 144, 155, 159], "q = (0, 1/2, 1)": [24, 28, 31, 41, 45, 46, 48, 49, 49, 52, 52, 59, 62, 84, 93, 94, 101, 107, 109, 116, 117, 144, 156, 158]}, "dispersion_cm-1": {"(ζ, 0, 0)": {"ζ = 0": [0, 0, 0, 38, 38, 41, 44, 55, 56, 57, 57, 66, 66, 83, 96, 96, 100, 106, 111, 113, 137, 137, 158, 166], "ζ = 3/8*": [19, 21, 34, 39, 42, 43, 45, 48, 50, 53, 55, 60, 65, 83, 94, 94, 102, 108, 109, 113, 127, 144, 156, 160], "ζ = 3/4*": [17, 29, 35, 39, 40, 41, 43, 48, 52, 54, 56, 59, 65, 85, 93, 94, 99, 106, 109, 111, 119, 141, 145, 168], "ζ = 9/8*": [16, 22, 29, 38, 39, 41, 43, 48, 53, 54, 57, 63, 65, 85, 92, 95, 96, 108, 109, 111, 112, 137, 138, 177], "ζ = 3/2": [24, 28, 31, 41, 45, 46, 48, 49, 49, 52, 52, 59, 62, 84, 93, 94, 101, 107, 109, 116, 117, 144, 156, 158]}, "(ζ, ζ, 0)": {"ζ = 0": [0, 0, 0, 38, 38, 41, 44, 55, 56, 57, 57, 66, 66, 83, 96, 96, 100, 106, 111, 113, 137, 137, 158, 166], "ζ = 1/6*": [15, 17, 33, 38, 40, 43, 45, 49, 52, 54, 57, 60, 65, 87, 92, 94, 102, 108, 109, 115, 124, 144, 157, 162], "ζ = 1/4*": [23, 25, 34, 39, 40, 44, 44, 47, 52, 56, 60, 61, 66, 87, 88, 92, 104, 108, 109, 114, 116, 146, 152, 164], "ζ = 1/3*": [29, 30, 31, 38, 41, 43, 45, 46, 54, 55, 60, 62, 75, 83, 86, 90, 105, 107, 108, 112, 113, 145, 152, 164], "ζ = 1/2": [24, 28, 31, 41, 45, 46, 48, 49, 49, 52, 52, 59, 62, 84, 93, 94, 101, 107, 109, 116, 117, 144, 156, 158]}, "(0, 0, ζ)": {"ζ = 0": [0, 0, 0, 38, 38, 41, 44, 55, 56, 56, 57, 66, 66, 83, 83, 96, 96, 107, 111, 111, 113, 137, 137, 180], "ζ = 3/8*": [7, 7, 12, 38, 38, 41, 43, 54, 56, 56, 57, 66, 66, 83, 83, 96, 96, 107, 111, 111, 113, 136, 136, 180], "ζ = 3/4*": [13, 13, 23, 38, 38, 40, 42, 51, 54, 54, 58, 66, 66, 84, 84, 96, 96, 107, 110, 110, 112, 136, 136, 180], "ζ = 9/8*": [16, 16, 31, 38, 38, 39, 41, 49, 53, 53, 58, 65, 65, 85, 85, 95, 95, 107, 110, 110, 111, 135, 135, 180], "ζ = 3/2": [18, 18, 34, 39, 39, 39, 40, 48, 52, 52, 58, 65, 65, 86, 86, 95, 95, 108, 110, 110, 110, 135, 135, 180]}}, "density_of_states": {"bin_width_cm-1": 10, "percent_of_modes": [0, 2, 6, 10, 15, 14, 6, 0, 5, 8, 11, 7, 1, 1, 5, 3, 3, 1, 0]}, "mean_frequency_cm-1": 77, "mean_frequency_by_element_cm-1": {"Sb": 97, "I": 71}, "debye_temperature_of_the_mean_frequency_K": 149, "widest_gap_cm-1": 0, "zero_point_energy_meV_per_atom": 14.4, "vibrational_free_energy_meV_per_atom": {"50 K": 12, "100 K": 1, "200 K": -37, "298 K": -87, "600 K": -284, "1000 K": -606}, "vibrational_entropy_J_per_K_mol_atoms": {"50 K": 13.9, "100 K": 27.6, "200 K": 43.7, "298 K": 53.5, "600 K": 70.8, "1000 K": 83.5}, "isochoric_heat_capacity_J_per_K_mol_atoms": {"50 K": 16.7, "100 K": 22.1, "200 K": 24.2, "298 K": 24.6, "600 K": 24.9, "1000 K": 24.9}, "isochoric_specific_heat_at_298_K_J_per_g_K": 0.196, "mean_on_site_force_constant_N_per_m": {"Sb": 85, "I": 47}, "rms_displacement_along_one_axis_at_298_K_Å": null, "rms_displacement_along_one_axis_at_0_K_Å": {"Sb": 0.047, "I": 0.05}, "rms_displacement_by_axis_at_298_K_Å": null}, "measured": ["Measured: heat capacity 96 J/(mol K), or 24 J/(K·mol of atoms).", "Measured: heat capacity 97.57 J/(mol K) (298 K).", "Measured: highest zone-centre phonon 177 cm⁻¹ (powder, Au mode, dispersed in Nujol, infrared absorption).", "Measured: standard entropy 216 J/(mol K) (298 K).", "Measured: standard entropy 215 J/(mol K) (298 K)."], "ground_state": {"method": "r²SCAN+rVV10", "program": "dft", "energy_above_hull_meV_per_atom": 0, "magnetic_order": "none"}, "notes_on_the_results": {"notes": ["The zone's boundary is listed only where a wave doubles the cell. The softest mode there has 70% of its kinetic energy on I and 30% on Sb, and moves the atoms mostly perpendicular to c. Sb moves furthest.", "The spectrum has no gap wider than 6 cm⁻¹.", "In the interpolation, a few waves near zero frequency give 14% of the atoms' mass-weighted mean square displacement when warm. So the displacements at 298 K are unsettled and may be far off, and those at 0 K and the sums at 50 to 200 K are less sure than the rest.", "The dispersion's lines are in the reciprocal axes of the conventional cell, and run from Γ up to the wave that doubles the primitive cell. A point with * is interpolated, which is least sure for the lowest branches, and can make a real mode imaginary. At ζ = 0 the longitudinal modes have their shift for that direction. Here the interpolation may well make the lowest modes too soft."]}, "run_times": {"this_property": ["r²SCAN+rVV10 single point (8 atoms, 128 k-points): 14 s on 4 vCPUs (AMD EPYC).", "r²SCAN+rVV10 single point, 39 runs: from 10 s (8 atoms, 128 k-points) to 36 s (16 atoms, 64 k-points) on 16 vCPUs (AMD EPYC), summing to 16 min.", "r²SCAN DFPT permittivity and Born charges with their ground state (8 atoms, 4×4×4 k-mesh, further k-points of its own for the field's response): 14 s on 16 vCPUs (AMD EPYC).", "phonopy, phonon spectrum and thermal properties from given force constants (8 atoms): 3 s on 4 vCPUs (AMD EPYC).", "phonopy, phonon density of states from given force constants (8 atoms): 2 s on 4 vCPUs (AMD EPYC).", "phonopy, phonon dispersion from given force constants (8 atoms): 2 s on 4 vCPUs (AMD EPYC).", "Together these used 4.4 vCPU-hours."]}}